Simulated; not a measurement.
{"formula": "Ta4Pd3Te16", "space_group": "C2/m", "property": "relaxed structure and formation energy", "method": {"name": "r²SCAN+rVV10", "program": "dft", "known_error": "On layered crystals in our tests, it missed measured formation enthalpies by 0.08 eV per atom and volumes by 1.9% on average. Its competing phases and elements may have used any of our builds. Put on one zero, their energies agreed within 0.13 meV per atom in nine of ten, but about one magnetic run in fifty ended in another state."}, "notes": ["The values with spin–orbit coupling rest on a further run, with no atom moved. All the others leave it out.", "The hull is built from a list of measured and predicted phases of these elements, in the same method. Most of those were relaxed by a learned potential and then loosely by DFT, which in a few left the potential's cell as it was.", "In our tests the cohesive energies of 22 transition metals missed by 0.4 eV per atom on average, and a compound carries its elements' errors in proportion.", "The states at the Fermi level are averaged over about 0.1 eV.", "A label such as Pd1 counts that element's sites, in the structure's order.", "The formation energy is relative to fcc Pd (ferromagnetic in r²SCAN+rVV10, unlike the real metal; the moments lower that metal by about 10 meV per Pd atom), bcc Ta and trigonal Te.", "Our list of phases has no other structure of this formula, so none was compared."], "structure": {"cell": {"a": 21.53, "b": 3.769, "c": 17.814, "beta": 119.92}, "sites": [["Pd", "2a", 0, 0, 0], ["Pd", "4i", 0.1698, 0, 0.6938], ["Ta", "4i", 0.2918, 0, 0.4173], ["Ta", "4i", 0.4172, 0, 0.1496], ["Te", "4i", 0.0193, 0, 0.2657], ["Te", "4i", 0.0998, 0, 0.5167], ["Te", "4i", 0.1228, 0, 0.9858], ["Te", "4i", 0.1881, 0, 0.8678], ["Te", "4i", 0.2249, 0, 0.2457], ["Te", "4i", 0.3097, 0, 0.5912], ["Te", "4i", 0.4255, 0, 0.3174], ["Te", "4i", 0.4584, 0, 0.8774]], "relaxed_in": "r²SCAN+rVV10", "before_relaxation": {"source": "a measured one from the Crystallography Open Database", "space_group": "C2/m", "cell": {"a": 21.276, "b": 3.735, "c": 17.687, "beta": 120.75}, "sites": [["Pd", "2a", 0, 0, 0], ["Pd", "4i", 0.1716, 0, 0.6926], ["Ta", "4i", 0.2925, 0, 0.4183], ["Ta", "4i", 0.4168, 0, 0.1505], ["Te", "4i", 0.0212, 0, 0.2684], ["Te", "4i", 0.0966, 0, 0.513], ["Te", "4i", 0.1243, 0, 0.9868], ["Te", "4i", 0.1907, 0, 0.8688], ["Te", "4i", 0.2214, 0, 0.2432], ["Te", "4i", 0.3117, 0, 0.5928], ["Te", "4i", 0.4247, 0, 0.3189], ["Te", "4i", 0.4578, 0, 0.876]]}}, "values": {"formation_energy_eV_per_atom": -0.378, "energy_above_hull_meV_per_atom": 0, "cohesive_energy_eV_per_atom": 4.15, "band_gap_eV": 0.0, "states_at_fermi_level_per_eV_per_atom": 0.38, "unenhanced_sommerfeld_coefficient_mJ_per_K2_per_mol_of_atoms": 0.89, "density_g_per_cm3": 8.18, "volume_Å3_per_atom": 27.24, "magnetic_order": "none", "formation_energy_with_spin_orbit_eV_per_atom": -0.375, "band_gap_with_spin_orbit_eV": 0.0, "states_at_fermi_level_with_spin_orbit_per_eV_per_atom": 0.39, "dimensions_of_bonding": 2, "is_polar": false, "nearest_neighbours_Å": {"Ta–Te": 2.65, "Pd–Te": 2.68}, "neighbours": {"Pd1": "6 Te (4 at 2.68 and 2 at 2.78 Å) [PdTe₆ octahedron, angles 83 to 97°]", "Pd2": "6 Te (4 at 2.72, 1 at 2.74 and 1 at 2.92 Å) and 2 Ta at 3.13 Å [PdTe₆ octahedron, angles 77 to 109°]", "Ta1": "6 Te at 2.65 to 2.93 Å and 2 Pd at 3.13 Å [TaTe₆ octahedron, uneven bonds, angles 75 to 110°]", "Ta2": "8 Te at 2.83 to 2.95 Å", "Te1": "2 Ta at 2.85 Å (83° apart) and 4 Te (2 at 3.21 and 2 at 3.39 Å)", "Te2": "1 Pd at 2.74 Å and 2 Ta at 2.77 Å", "Te3 and Te4": "1 Pd at 2.78 to 2.92 Å, 2 Ta at 2.83 to 2.84 Å and 1 Te at 3.06 Å", "Te5": "1 Ta at 2.65 Å and 2 Pd at 2.72 Å", "Te6": "3 Ta (2 at 2.83 and 1 at 2.93 Å)", "Te7 and Te8": "2 Pd at 2.68 to 2.72 Å, 1 Ta at 2.90 to 2.95 Å and 2 Te at 3.21 to 3.39 Å"}, "shortest_distances_of_other_pairs_Å": {"Pd–Pd": 3.77, "Ta–Ta": 3.77}, "lowest_mixture_of_other_formulas": [{"formula": "TaPdTe5", "space_group": "Pnma", "share_of_atoms": 0.609, "formation_energy_eV_per_atom": -0.359, "structure_is_by_analogy": true}, {"formula": "TaTe2", "space_group": "C2/m", "share_of_atoms": 0.261, "formation_energy_eV_per_atom": -0.428, "structure_is_from": "the Materials Project"}, {"formula": "PdTe2", "space_group": "P-3m1", "share_of_atoms": 0.13, "formation_energy_eV_per_atom": -0.349, "structure_is_from": "the Materials Project"}], "energy_above_that_mixture_meV_per_atom": -2}, "measured": ["Measured at an unlisted temperature: a = 21.276 Å, b = 3.735 Å, c = 17.687 Å and β = 120.75° (Journal of the Chemical Society. Dalton Transactions, Inorganic Chemistry, page 639, 1991; COD 4031782). The relaxed volume is 3.7% larger. In the measured cell, the relaxed fractional coordinates put every atom within 0.07 Å of its measured place.", "The measured Debye temperature is 159 K, from the low-temperature heat capacity, on a dozen single crystals (Jiao et al., arXiv:1411.6894, 2014).", "The measured resistivity is 61 μΩ cm, along b, at room temperature, on a single crystal (quoted by Jiao et al., Scientific Reports, 2016). In this crystal's measurements, a, b and c should be those of about 21.28, 3.73 and 17.69 Å. They haven't been renamed to suit the calculated cell, which may name its axes otherwise, as may the papers.", "The measured electron–phonon coupling is 0.77, by McMillan's formula from the critical temperature (quoted by Jiao et al., Scientific Reports, 2016).", "The measured superconducting critical temperature is 4.46 K, at the midpoint of the transition, by electrical resistivity, on a single crystal (Jiao et al., arXiv:1411.6894, 2014).", "The measured Sommerfeld coefficient is 42.8 mJ/K² per mole of formula units, from 4.5 to 7 K, from the heat capacity, on a dozen single crystals (Jiao et al., arXiv:1411.6894, 2014).", "Measured: Sommerfeld coefficient 1.86 mJ/(K² mol of atoms) (from 4.5 to 7 K, from the heat capacity, on a dozen single crystals).", "Measured: band gap 0 eV (metallic, no gap).", "Measured: volume 26.26 Å³/atom (diffraction)."], "notes_on_the_results": {"notes": ["DFT reaches this structure both by itself and after a learned potential has taken the relaxation's first steps. No distortion of lower symmetry was looked for, except any that an order of spins or orbitals brings, so the crystal may be unstable against one.", "Through its 6 Te, each Pd shares edges with 2 Pd and 4 Ta. Through its 6 Te, Ta1 shares edges with 2 Pd and 4 Ta. Through its 8 Te, Ta2 shares faces with 2 Ta, and edges with 4 Pd.", "The strongest bonds, judged by their lengths, form layers, and the shortest contact between those is Te–Te at 3.77 Å.", "No lower state came from starting with parallel spins."]}, "run_times": {"relaxation_and_ground_state": ["The learned potential PET-MAD, first guess at the structure, which DFT may not use (23 atoms): 17 s on 4 vCPUs (Intel Xeon).", "r²SCAN+rVV10 single point, 3 runs (23 atoms): from 15 s (60 k-points, spin-polarised, light settings) to 27 s (60 k-points, light settings) on 16 vCPUs, summing to 62 s.", "r²SCAN+rVV10 single point, 2 runs (23 atoms, spin-polarised): 55 s (24 k-points) and 1.7 min (60 k-points, light settings) on 4 vCPUs (Intel Xeon).", "r²SCAN+rVV10 relaxation, 3 runs (23 atoms): from 59 s (40 k-points, 5 steps) to 6.6 min (60 k-points, 10 steps) on 4 vCPUs, summing to 11 min.", "r²SCAN+rVV10 relaxation (23 atoms, 180 k-points, 9 steps): 8 s on one H100 GPU.", "r²SCAN+rVV10 single point with band energies (23 atoms, 90 k-points, bands at 131 k-points): 42 s on 16 vCPUs (AMD EPYC).", "r²SCAN+rVV10 single point with density of states (23 atoms, 48 k-points, 384-point k-mesh for the density of states): 47 s on 16 vCPUs (AMD EPYC).", "r²SCAN+rVV10+SOC single point with density of states (23 atoms, 48 k-points, 384-point k-mesh for the density of states): 1.8 min on 16 vCPUs (AMD EPYC).", "Together these used 2.1 vCPU-hours and 8 s of an H100."]}}